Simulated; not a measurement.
{"formula": "Zr4In5Ga2", "space_group": "P2/m", "property": "Bader charges", "method": {"name": "r²SCAN, with Bader's analysis of the density", "program": "our DFT code", "known_error": "In our tests on over 100 crystals, our DFT code's and VASP's mean charges of an element differed by 0.01 e in the median, and by about 0.3 e at most, in perchlorates, where our DFT code's match a calculation with all the electrons."}, "notes": ["Sites are numbered by element in the order of the structure's list, and are given only where an element's atoms differ by 0.05 e or more.", "A Bader charge is not an oxidation state: in a salt it's usually smaller, and in an alloy it also counts how the atoms share the space.", "Our own script averages the atoms' charges, and gives any maximum of the density on a bond between two like atoms of a non-metal or metalloid to those atoms.", "Electrons between the atoms, as in an electride, count as an atom's unless the density has a maximum there."], "structure": {"cell": {"a": 7.609, "b": 3.193, "c": 9.567, "beta": 94.46}, "sites": [["Zr", "2m", 0.2427, 0, 0.557], ["Zr", "2m", 0.3241, 0, 0.1289], ["In", "1b", 0, 0.5, 0], ["In", "2n", 0.0557, 0.5, 0.3103], ["In", "2n", 0.3219, 0.5, 0.8445], ["Ga", "2n", 0.4382, 0.5, 0.3691]], "relaxed_in": "r²SCAN", "starting_structure": "a calculated one from the Alexandria database"}, "values": {"mean_charges_e": {"Zr": 1.1, "In": -0.54, "Ga": -0.86}, "charges_of_unlike_sites_e": {"In1": -0.44, "In2": -0.57, "In3": -0.56}, "mean_basin_volumes_Å3": {"Zr": 17.2, "In": 24.6, "Ga": 19.8}}, "ground_state": {"method": "r²SCAN", "program": "our DFT code", "energy_above_hull_meV_per_atom": 61, "magnetic_order": "none"}, "run_times": {"this_property": ["Our DFT code, r²SCAN single point with Bader charges (11 atoms, 400 k-points): 17 s on 16 vCPUs (AMD EPYC)."]}}